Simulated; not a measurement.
{"formula": "RbKCuF6", "space_group": "P312", "property": "band gap", "method": {"name": "HSE06, without phonons or spin–orbit coupling", "program": "dft", "known_error": "In our tests on 44 magnetic insulators of 3d metals, HSE06 missed the measured gap, mostly an edge of absorption, by 0.7 eV on average, and was usually too wide."}, "notes": ["HSE06 can hold up moments and open a false gap in a compound of more than divalent copper that is really a metal.", "Coordinates of k are in the reciprocal axes of the conventional cell.", "The remaining notes are on the crystal's structure and ground state.", "r²SCAN can choose the wrong magnetic order, or give one to a crystal that really has none."], "caution": "The crystal's structure or ground state is in some doubt; see the notes after the results.", "values": {"band_gap_eV": 2.06, "gap_type": "direct", "valence_top_at": "M", "conduction_bottom_at": "M", "least_direct_gap_eV": 2.06, "sizes_of_the_largest_moments_within_atomic_spheres_μB": {"Cu": 0.53, "F": 0.13}}, "structure": {"cell": {"a": 6.108, "c": 5.333}, "sites": [["Rb", "1a", 0, 0, 0], ["K", "1d", "1/3", "2/3", 0.5], ["Cu", "1f", "2/3", "1/3", 0.5], ["F", "6l", 0.4206, 0.0902, 0.6965]], "relaxed_in": "r²SCAN", "starting_structure": "a calculated one from the Alexandria database"}, "ground_state": {"method": "r²SCAN", "program": "dft", "energy_above_hull_meV_per_atom": 83, "band_gap_eV": 0.4, "magnetic_order": "ferromagnetic", "kind_of_order_is_decided_in_this_method": false}, "notes_on_the_results": {"notes": ["Both edges belong to the majority spin.", "The conduction bands are as low at a point near k = (0.4, −0.2, 0.37), to within 0.01 eV.", "The remaining notes are on the crystal's structure and ground state.", "The magnetic order is undecided, since the lowest states are too close to rank with confidence.", "A distortion to a lower symmetry strains the crystal by up to 1.1% and shifts atoms by up to 0.07 Å, which is averaged out in the structure that is given."]}, "run_times": {"this_property": ["HSE06 single point with band energies (9 atoms, 45 k-points, bands at 7 k-points, spin-polarised): 75 s on 16 vCPUs (Intel Xeon)."]}}